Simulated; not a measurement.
{"formula": "Ca8As5Se", "space_group": "I-4", "property": "Bader charges", "method": {"name": "r²SCAN+rVV10, with Bader's analysis of the density", "program": "our DFT code", "known_error": "In our tests on over 100 crystals, our DFT code's and VASP's mean charges of an element differed by 0.01 e in the median, and by about 0.3 e at most, in perchlorates, where our DFT code's match a calculation with all the electrons."}, "notes": ["A Bader charge is not an oxidation state: in a salt it's usually smaller, and in an alloy it also counts how the atoms share the space.", "Our own script averages the atoms' charges, and gives any maximum of the density on a bond between two like atoms of a non-metal or metalloid to those atoms.", "Electrons between the atoms, as in an electride, count as an atom's unless the density has a maximum there."], "values": {"mean_charges_e": {"Ca": 1.4, "As": -1.93, "Se": -1.54}, "mean_basin_volumes_Å3": {"Ca": 14.4, "As": 39.5, "Se": 37.1}}, "structure": {"cell": {"a": 8.874, "c": 8.886}, "sites": [["Ca", "8g", 0.0688, 0.1781, 0.3043], ["Ca", "8g", 0.0723, 0.3187, 0.9402], ["As", "2a", 0, 0, 0], ["As", "8g", 0.1282, 0.2511, 0.6219], ["Se", "2c", 0, 0.5, 0.25]], "relaxed_in": "r²SCAN+rVV10", "starting_structure": "a calculated one from the Alexandria database"}, "ground_state": {"method": "r²SCAN+rVV10", "program": "our DFT code", "energy_above_hull_meV_per_atom": 16, "magnetic_order": "none"}, "notes_on_the_results": {"notes": ["The remaining notes are on the crystal's structure and ground state.", "The ground state's Fermi level lies about 0.5 eV below a gap of about 1.9 eV, with 1 hole between them for every 14 atoms."]}, "run_times": {"this_property": ["Our DFT code, r²SCAN+rVV10 single point with Bader charges (14 atoms, 256 k-points): 24 s on 16 vCPUs (AMD EPYC)."]}}